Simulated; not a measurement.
{"material": "amorphous SiO₂/largely crystalline HfO₂ with an oxide layer of 50% La and 50% Ra", "family": "dipole layers between amorphous silica and largely crystalline hafnia", "design": {"dopant": "La", "codopant": "Ra", "share": 50}, "added_cations_1e14_per_cm2": {"La": 3.63, "Ra": 3.63}, "method": "Learned potentials made this structure. NEP89 quenched the two films, and PET-MAD relaxed them, and then, with every mass set to 25 u, melted the middle of the stack at 5000 K, held it at 3200 K for 4.5 ps, cooled it to 1400 K in 9 ps and then to 100 K, and relaxed it. r²SCAN at 500 eV (PAW, Γ point, dipole correction) then relaxed it for up to 12 steps, towards 0.12 eV/Å. Atoms tagged 0 stayed where the potentials put them, and those tagged 2 moved as one body. The undoped stacks' and crystalline oxides' values were calculated beforehand in the DFT code, with the same PAW files. A threshold shift is the vacuum step of a blank, which is the same stack with a layer of HfO₂, less this stack's.", "check_against_measurements": "This method missed its check: for six elements, differences between mean shifts were 0.32 V off, where 0.25 was allowed and predicting no change gives 0.44. That supports a large change's direction, and not its size. The other quantities are unchecked. No measured shift was compared for Ra.", "limits": "There is no silicon channel, gate metal or fixed charge, and the layer was put at the interface by hand. The potentials have no explicit long-range electrostatics. PET-MAD's energies favour large dipoles more than r²SCAN's do, so it probably exaggerates differences between layers. The slab's free faces can set its gap. The melt's height is fixed by an assumed volume for each oxide, which the added thickness mostly repeats.", "note": "This is one small glass. Its step scatters from glass to glass by 0.6 to 1.2 V, depending on the layer, so only the mean of many is a prediction. A state's shares are as the DFT code divides it among the atoms, and another division would give other shares.", "zero_of_the_shifts": "The blank only adds HfO₂ to HfO₂, which should shift nothing, yet its vacuum step lies 0.26 ± 0.05 V from that of the stack with no layer, for an unknown cause. So the zero of these shifts is unsure by about that much, and those from the blank were mostly more negative than the measured ones.", "threshold_shift_of_all_cells_V": {"mean": -1.103, "standard_error": 0.084, "cells": 127, "mean_from_the_stack_with_no_layer": -0.842}, "r2SCAN": {"vacuum_step_hafnia_less_silica_eV": -0.852, "slab_gap_eV": 4.034, "highest_filled_state_shares": {"Si": 0.0, "O": 0.95, "Hf": 0.05, "La": 0.0, "Ra": 0.0}, "lowest_empty_state_shares": {"Si": 0.01, "O": 0.47, "Hf": 0.48, "La": 0.02, "Ra": 0.02}, "threshold_shift_V": -1.08, "largest_force_left_eV_per_angstrom": 0.112, "dopants": {"La": {"effective_coordination_number": 5.15, "oxygen_bond_angstrom": 2.416, "share_of_its_oxygens_on_Si": 0.56, "share_of_its_oxygens_on_Hf": 0.56}, "Ra": {"effective_coordination_number": 7.25, "oxygen_bond_angstrom": 2.831, "share_of_its_oxygens_on_Si": 0.18, "share_of_its_oxygens_on_Hf": 0.93}}, "Si_O_Si_bridges": 42, "oxygens_on_one_Si": 12, "O_O_bonds": 0}, "structure_from_the_learned_potentials": {"cell_angstrom": [10.5, 10.5, 30.0], "elements": "Si O O O O Si Si O O O Si O Si O O Si Si O Si Si O O O O O O O Si O O Si O O O O O O O Si O Si Si O O Si O Si O O O O Si O O O O Si O O O Si O O Si O O Si O O Si Si Si O Hf Hf O O O O O O O O Hf O Hf O O O O O Hf O Hf O Hf O O O O O Hf Hf O O Hf Hf O O O O O Hf Hf O O O O Hf Hf O O O O Hf Hf O O O O Hf Hf O O Hf Hf O Hf Hf O O O Hf O La O O O Ra O O Ra La O O Ra O O La La Ra O", "tags": "000001011011011100101010101100101100001101100101011011011110000110100100221222121111112221212121122121112212111222111122122112111222222112212211111111111111111111", "positions_angstrom": [[2.89, 8.423, 5.888], [7.888, 6.806, 6.236], [8.286, 2.009, 7.215], [9.665, 8.575, 5.74], [4.387, 8.602, 5.313], [7.07, 6.337, 17.784], [6.776, 9.222, 8.77], [4.312, 3.909, 9.53], [8.263, 9.404, 16.578], [8.072, 8.752, 7.906], [1.662, 1.981, 12.066], [1.6, 6.977, 12.456], [1.938, 3.24, 6.955], [7.05, 10.47, 9.797], [7.617, 4.266, 13.145], [9.494, 5.157, 9.852], [1.843, 8.073, 8.429], [3.144, 2.26, 6.476], [7.655, 5.522, 12.135], [1.388, 6.0, 6.43], [5.798, 2.109, 10.658], [4.971, 0.527, 5.723], [7.786, 7.765, 14.68], [1.742, 9.541, 5.531], [8.165, 4.984, 10.721], [8.966, 5.626, 8.425], [6.168, 6.22, 11.884], [7.104, 1.151, 10.928], [0.643, 9.047, 7.888], [0.4, 2.81, 6.651], [9.946, 2.117, 10.058], [2.182, 4.626, 6.192], [5.806, 9.428, 15.282], [8.44, 1.984, 10.579], [7.006, 9.18, 5.478], [5.868, 2.868, 6.167], [1.496, 6.551, 7.962], [10.315, 5.756, 6.133], [7.054, 8.615, 15.864], [6.268, 8.045, 9.829], [8.16, 8.385, 6.312], [8.246, 8.162, 13.159], [2.429, 0.657, 12.571], [10.125, 0.452, 6.26], [8.85, 5.644, 6.801], [6.927, 8.66, 12.335], [0.329, 9.528, 6.35], [1.915, 8.009, 10.04], [4.987, 1.571, 8.227], [10.214, 3.693, 9.843], [3.63, 0.698, 20.067], [9.874, 1.693, 7.232], [2.52, 2.897, 11.073], [7.052, 0.984, 12.534], [2.157, 7.042, 5.453], [9.347, 9.282, 13.027], [5.857, 7.796, 11.404], [4.476, 8.415, 11.909], [0.005, 6.231, 10.466], [5.635, 9.435, 7.643], [4.702, 1.822, 6.634], [6.578, 3.609, 8.529], [3.113, 8.473, 7.505], [1.517, 6.634, 10.911], [0.291, 1.509, 11.302], [1.97, 3.516, 8.54], [2.752, 3.963, 9.877], [10.328, 1.296, 8.717], [8.047, 4.34, 6.337], [5.401, 2.784, 9.245], [7.188, 3.207, 7.059], [5.518, 9.542, 6.03], [3.473, 2.061, 22.859], [10.472, 0.59, 24.252], [10.201, 4.59, 20.508], [6.968, 2.06, 22.864], [5.217, 4.548, 24.629], [5.223, 6.989, 24.68], [5.23, 7.815, 21.051], [5.224, 9.797, 24.626], [2.887, 9.882, 14.687], [9.298, 1.33, 17.459], [0.475, 8.355, 15.329], [4.668, 9.481, 20.086], [5.197, 3.268, 21.008], [3.346, 4.237, 16.925], [10.469, 4.588, 22.672], [10.467, 7.312, 22.867], [10.477, 9.839, 22.668], [8.308, 5.687, 20.62], [1.725, 9.794, 24.623], [8.047, 3.057, 16.987], [3.47, 4.589, 22.674], [3.304, 2.674, 20.243], [10.47, 2.063, 22.866], [6.937, 4.154, 20.374], [1.87, 2.023, 18.854], [3.47, 7.309, 22.87], [8.718, 4.548, 24.628], [10.132, 3.788, 18.643], [6.975, 7.307, 22.861], [2.21, 1.283, 14.792], [1.946, 10.456, 18.836], [1.661, 3.619, 20.966], [1.724, 1.736, 24.676], [3.473, 0.59, 24.251], [0.476, 2.441, 17.405], [8.716, 6.992, 24.687], [6.162, 5.885, 19.111], [8.206, 7.253, 18.506], [9.77, 3.412, 15.93], [3.476, 9.834, 22.669], [6.971, 5.842, 24.256], [8.719, 3.178, 23.154], [6.486, 9.351, 19.456], [0.369, 10.419, 19.936], [0.56, 8.736, 18.093], [2.05, 2.932, 16.141], [6.969, 0.592, 24.255], [8.72, 8.428, 23.152], [1.459, 0.474, 16.918], [1.718, 4.544, 24.628], [8.724, 9.801, 24.62], [3.928, 3.793, 18.748], [10.24, 9.815, 16.382], [1.72, 8.425, 23.152], [1.874, 8.382, 20.963], [8.807, 8.476, 20.975], [4.1, 1.877, 14.385], [5.218, 1.741, 24.682], [5.219, 3.18, 23.154], [5.223, 8.426, 23.153], [1.714, 6.986, 24.682], [6.971, 9.838, 22.671], [10.466, 5.84, 24.258], [7.215, 7.478, 20.319], [3.499, 8.965, 18.629], [1.721, 3.178, 23.152], [3.467, 5.84, 24.259], [7.663, 5.087, 16.971], [8.718, 1.74, 24.681], [6.972, 4.585, 22.673], [0.151, 8.308, 20.073], [8.663, 3.22, 21.027], [9.112, 2.171, 13.81], [1.185, 2.656, 13.456], [4.659, 4.851, 15.649], [2.332, 5.802, 17.309], [10.277, 6.169, 16.576], [7.184, 2.464, 15.34], [2.479, 5.429, 10.433], [3.162, 6.155, 20.271], [4.936, 10.295, 13.284], [0.097, 0.619, 14.795], [7.129, 2.972, 18.795], [3.624, 7.857, 16.111], [8.682, 6.687, 12.622], [6.323, 7.415, 16.796], [5.551, 3.574, 14.034], [1.097, 9.064, 13.118], [8.385, 0.705, 20.075], [0.44, 6.296, 19.83]]}, "structure_after_r2SCAN": {"cell_angstrom": [10.5, 10.5, 30.0], "elements": "Si O O O O Si Si O O O Si O Si O O Si Si O Si Si O O O O O O O Si O O Si O O O O O O O Si O Si Si O O Si O Si O O O O Si O O O O Si O O O Si O O Si O O Si O O Si Si Si O Hf Hf O O O O O O O O Hf O Hf O O O O O Hf O Hf O Hf O O O O O Hf Hf O O Hf Hf O O O O O Hf Hf O O O O Hf Hf O O O O Hf Hf O O O O Hf Hf O O Hf Hf O Hf Hf O O O Hf O La O O O Ra O O Ra La O O Ra O O La La Ra O", "tags": "000001011011011100101010101100101100001101100101011011011110000110100100221222121111112221212121122121112212111222111122122112111222222112212211111111111111111111", "positions_angstrom": [[2.89, 8.423, 5.888], [7.888, 6.806, 6.236], [8.286, 2.009, 7.215], [9.665, 8.575, 5.74], [4.387, 8.602, 5.313], [7.152, 6.334, 17.78], [6.776, 9.222, 8.77], [4.316, 3.908, 9.518], [8.355, 9.375, 16.521], [8.072, 8.752, 7.906], [1.658, 1.993, 12.061], [1.627, 6.958, 12.44], [1.938, 3.24, 6.955], [7.046, 10.472, 9.788], [7.698, 4.328, 13.164], [9.501, 5.162, 9.848], [1.843, 8.073, 8.429], [3.144, 2.26, 6.476], [7.694, 5.555, 12.117], [1.388, 6.0, 6.43], [5.796, 2.1, 10.652], [4.971, 0.527, 5.723], [7.837, 7.756, 14.609], [1.742, 9.541, 5.531], [8.177, 4.964, 10.712], [8.966, 5.626, 8.425], [6.199, 6.235, 11.88], [7.116, 1.16, 10.916], [0.643, 9.047, 7.888], [0.4, 2.81, 6.651], [9.936, 2.138, 10.048], [2.182, 4.626, 6.192], [5.885, 9.425, 15.278], [8.415, 2.014, 10.5], [7.006, 9.18, 5.478], [5.868, 2.868, 6.167], [1.496, 6.551, 7.962], [10.315, 5.756, 6.133], [7.136, 8.587, 15.824], [6.288, 8.032, 9.808], [8.16, 8.385, 6.312], [8.295, 8.195, 13.105], [2.401, 0.657, 12.55], [10.125, 0.452, 6.26], [8.85, 5.644, 6.801], [6.962, 8.69, 12.295], [0.329, 9.528, 6.35], [1.923, 8.008, 10.032], [4.987, 1.571, 8.227], [10.228, 3.704, 9.812], [3.734, 0.712, 20.093], [9.874, 1.693, 7.232], [2.514, 2.89, 11.05], [7.092, 0.996, 12.515], [2.157, 7.042, 5.453], [9.406, 9.311, 12.991], [5.887, 7.806, 11.391], [4.505, 8.428, 11.878], [0.026, 6.23, 10.444], [5.635, 9.435, 7.643], [4.702, 1.822, 6.634], [6.578, 3.609, 8.529], [3.113, 8.473, 7.505], [1.532, 6.633, 10.901], [0.25, 1.574, 11.33], [1.97, 3.516, 8.54], [2.758, 3.965, 9.872], [10.328, 1.296, 8.717], [8.047, 4.34, 6.337], [5.405, 2.782, 9.247], [7.188, 3.207, 7.059], [5.518, 9.542, 6.03], [3.555, 2.055, 22.872], [10.554, 0.585, 24.265], [10.297, 4.587, 20.517], [7.05, 2.055, 22.876], [5.299, 4.542, 24.641], [5.305, 6.984, 24.692], [5.322, 7.822, 21.063], [5.306, 9.792, 24.638], [2.985, 9.922, 14.673], [9.403, 1.32, 17.495], [0.573, 8.358, 15.369], [4.757, 9.493, 20.11], [5.291, 3.278, 21.042], [3.472, 4.199, 16.969], [10.551, 4.583, 22.684], [10.549, 7.306, 22.879], [10.559, 9.834, 22.68], [8.381, 5.691, 20.614], [1.807, 9.789, 24.636], [8.162, 3.046, 17.038], [3.552, 4.584, 22.686], [3.393, 2.675, 20.272], [10.552, 2.058, 22.878], [7.02, 4.148, 20.367], [1.981, 2.031, 18.876], [3.552, 7.304, 22.882], [8.8, 4.542, 24.64], [10.247, 3.793, 18.646], [7.056, 7.302, 22.873], [2.288, 1.307, 14.778], [2.04, 10.468, 18.872], [1.732, 3.615, 20.98], [1.806, 1.731, 24.688], [3.555, 0.585, 24.263], [0.58, 2.421, 17.415], [8.798, 6.987, 24.699], [6.231, 5.889, 19.1], [8.281, 7.259, 18.503], [9.877, 3.393, 15.951], [3.558, 9.829, 22.681], [7.053, 5.836, 24.268], [8.801, 3.172, 23.167], [6.568, 9.368, 19.476], [0.462, 10.424, 19.964], [0.618, 8.746, 18.13], [2.173, 2.915, 16.158], [7.051, 0.587, 24.267], [8.802, 8.422, 23.164], [1.545, 0.467, 16.949], [1.8, 4.539, 24.64], [8.806, 9.795, 24.632], [4.052, 3.777, 18.792], [10.325, 9.802, 16.42], [1.802, 8.42, 23.164], [1.955, 8.39, 20.988], [8.883, 8.48, 20.988], [4.164, 1.899, 14.299], [5.3, 1.736, 24.694], [5.301, 3.174, 23.166], [5.305, 8.42, 23.165], [1.796, 6.981, 24.694], [7.053, 9.832, 22.683], [10.548, 5.835, 24.27], [7.298, 7.496, 20.315], [3.59, 8.976, 18.66], [1.803, 3.173, 23.164], [3.549, 5.834, 24.272], [7.775, 5.073, 17.007], [8.8, 1.735, 24.694], [7.053, 4.58, 22.685], [0.236, 8.318, 20.108], [8.751, 3.234, 21.048], [9.207, 2.192, 13.87], [1.23, 2.697, 13.453], [4.762, 4.862, 15.696], [2.489, 5.756, 17.367], [10.407, 6.167, 16.813], [7.299, 2.469, 15.382], [2.5, 5.434, 10.417], [3.272, 6.154, 20.261], [4.992, 10.276, 13.308], [0.186, 0.614, 14.811], [7.226, 2.946, 18.821], [3.679, 7.881, 16.177], [8.723, 6.746, 12.502], [6.416, 7.39, 16.764], [5.658, 3.606, 14.089], [1.158, 9.037, 13.182], [8.465, 0.709, 20.172], [0.505, 6.304, 19.846]]}, "run_times": ["melt and quench of 2 cells with the learned potential PET-MAD, 64 runs (162 atoms): 2,928 to 5,736 s each on 4 vCPUs (AMD EPYC, Intel Xeon).", "r²SCAN relaxation, 128 runs (162 atoms): 255 to 2,929 s each on 16 vCPUs (AMD EPYC, Intel Xeon).", "HSE06 single point, 4 runs (162 atoms): 498 to 577 s each on 16 vCPUs (AMD EPYC)."]}